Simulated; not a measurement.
{"formula": "SrRhTeO6", "space_group": "P-31c", "property": "infrared spectrum", "method": {"name": "r²SCAN, from the harmonic vibrations at Γ and the Born charges, with those charges from Berry phases, and with the electronic permittivity in HSE06", "program": "dft", "known_error": "In our tests of r²SCAN on 200 measured infrared and Raman lines of 41 crystals, half of the frequencies were within 1.6% and nine in ten within 7%, soft ones worst, but no intensity was compared with a measurement; none of those tests was on a magnet."}, "notes": ["In our tests HSE06's electronic permittivity was 5% below the measured one in MnO, and 7 to 25% below PBEsol+U's in four oxides.", "By symmetry, the optical modes are 3A1g + 8Eg, seen in Raman spectra alone; 5A2u + 9Eu, seen in infrared spectra alone; and 4A1u + 5A2g, seen in neither.", "Only a few kinds of bond are examined in naming a mode's motion, so it may also stretch others.", "The magnetic order has less symmetry than the atoms, and the modes are averaged over its domains, so any splitting that it causes is left out.", "The lines are at their harmonic, transverse frequencies. Stability away from Γ wasn't calculated. Intensities are areas, averaged over directions and for a mole of the formula as it's written. A relative one has the largest as 100, and is null where symmetry forbids the line. Brackets give the direction of the field that is absorbed. Only the main shares of the kinetic energy are given.", "The values leave out spin–orbit coupling.", "The remaining notes are on the crystal's structure and ground state.", "The magnetic orders were compared without spin–orbit coupling, which is strong on Rh, and can change which is lowest.", "r²SCAN can choose the wrong magnetic order, or give one to a crystal that really has none."], "caution": "The crystal's structure or ground state is in some doubt; see the notes after the results.", "structure": {"cell": {"a": 5.209, "c": 10.8}, "sites": [["Sr", "2b", 0, 0, 0], ["Rh", "2c", "1/3", "2/3", 0.25], ["Te", "2d", "2/3", "1/3", 0.25], ["O", "12i", 0.0073, 0.3778, 0.6494]], "relaxed_in": "r²SCAN", "starting_structure": "a calculated one from the Alexandria database"}, "values": {"infrared_active_lines": 14, "strongest_line_cm-1": 473, "its_intensity_km_per_mol": 2946, "total_intensity_km_per_mol": 5374, "highest_polar_longitudinal_frequency_cm-1": 695, "lines": [{"frequency_cm-1": 64, "symmetry": "Eg", "relative_intensity": null, "raman_active": true, "kinetic_energy": "Te 39%, Rh 32%, O 29%"}, {"frequency_cm-1": 96, "symmetry": "A2g", "relative_intensity": null, "raman_active": false, "kinetic_energy": "Te 38%, O 31%, Rh 31%"}, {"frequency_cm-1": 109, "symmetry": "Eu (⊥ c)", "relative_intensity": 0, "raman_active": false, "kinetic_energy": "Sr 99%"}, {"frequency_cm-1": 126, "symmetry": "Eu (⊥ c)", "relative_intensity": 5, "raman_active": false, "kinetic_energy": "Sr 78%"}, {"frequency_cm-1": 142, "symmetry": "A2u (∥ c)", "relative_intensity": 5, "raman_active": false, "kinetic_energy": "Sr 64%, O 26%"}, {"frequency_cm-1": 185, "symmetry": "A1u", "relative_intensity": null, "raman_active": false, "kinetic_energy": "Sr 99%"}, {"frequency_cm-1": 193, "symmetry": "A2g", "relative_intensity": null, "raman_active": false, "kinetic_energy": "Te 48%, Rh 45%"}, {"frequency_cm-1": 197, "symmetry": "A2u (∥ c)", "relative_intensity": 0, "raman_active": false, "kinetic_energy": "Te 52%, Rh 39%"}, {"frequency_cm-1": 212, "symmetry": "Eu (⊥ c)", "relative_intensity": 3, "raman_active": false, "kinetic_energy": "O 98%"}, {"frequency_cm-1": 225, "symmetry": "Eg", "relative_intensity": null, "raman_active": true, "kinetic_energy": "O 97%"}, {"frequency_cm-1": 252, "symmetry": "A2u (∥ c)", "relative_intensity": 1, "raman_active": false, "kinetic_energy": "O 78%"}, {"frequency_cm-1": 257, "symmetry": "A2g", "relative_intensity": null, "raman_active": false, "kinetic_energy": "O 90%"}, {"frequency_cm-1": 286, "symmetry": "A1u", "relative_intensity": null, "raman_active": false, "kinetic_energy": "O 100%"}, {"frequency_cm-1": 298, "symmetry": "A1g", "relative_intensity": null, "raman_active": true, "kinetic_energy": "O 100%"}, {"frequency_cm-1": 300, "symmetry": "Eu (⊥ c)", "relative_intensity": 23, "raman_active": false, "kinetic_energy": "O 80%, Te 19%"}, {"frequency_cm-1": 306, "symmetry": "Eg", "relative_intensity": null, "raman_active": true, "kinetic_energy": "O 74%, Te 25%"}, {"frequency_cm-1": 326, "symmetry": "Eu (⊥ c)", "relative_intensity": 0, "raman_active": false, "kinetic_energy": "Rh 53%, Te 31%, O 16%"}, {"frequency_cm-1": 329, "symmetry": "Eg", "relative_intensity": null, "raman_active": true, "kinetic_energy": "Rh 52%, Te 24%, O 24%"}, {"frequency_cm-1": 473, "symmetry": "Eu (⊥ c)", "relative_intensity": 100, "raman_active": false, "kinetic_energy": "O 85%", "motion": "stretches Rh–O"}, {"frequency_cm-1": 477, "symmetry": "Eg", "relative_intensity": null, "raman_active": true, "kinetic_energy": "O 86%", "motion": "stretches Rh–O"}, {"frequency_cm-1": 533, "symmetry": "Eu (⊥ c)", "relative_intensity": 6, "raman_active": false, "kinetic_energy": "O 99%", "motion": "stretches Rh–O"}, {"frequency_cm-1": 536, "symmetry": "Eg", "relative_intensity": null, "raman_active": true, "kinetic_energy": "O 99%", "motion": "stretches Rh–O"}, {"frequency_cm-1": 554, "symmetry": "A2g", "relative_intensity": null, "raman_active": false, "kinetic_energy": "O 94%", "motion": "stretches Te–O and Rh–O"}, {"frequency_cm-1": 557, "symmetry": "A2u (∥ c)", "relative_intensity": 0, "raman_active": false, "kinetic_energy": "O 94%", "motion": "stretches Te–O and Rh–O"}, {"frequency_cm-1": 569, "symmetry": "Eu (⊥ c)", "relative_intensity": 10, "raman_active": false, "kinetic_energy": "O 97%", "motion": "stretches Te–O"}, {"frequency_cm-1": 578, "symmetry": "Eg", "relative_intensity": null, "raman_active": true, "kinetic_energy": "O 97%", "motion": "stretches Te–O"}, {"frequency_cm-1": 598, "symmetry": "A1g", "relative_intensity": null, "raman_active": true, "kinetic_energy": "O 100%", "motion": "stretches Rh–O"}, {"frequency_cm-1": 599, "symmetry": "A1u", "relative_intensity": null, "raman_active": false, "kinetic_energy": "O 100%", "motion": "stretches Rh–O"}, {"frequency_cm-1": 626, "symmetry": "A2u (∥ c)", "relative_intensity": 22, "raman_active": false, "kinetic_energy": "O 74%, Rh 15%", "motion": "stretches Rh–O and Te–O"}, {"frequency_cm-1": 664, "symmetry": "Eu (⊥ c)", "relative_intensity": 6, "raman_active": false, "kinetic_energy": "O 94%", "motion": "stretches Te–O"}, {"frequency_cm-1": 670, "symmetry": "A1u", "relative_intensity": null, "raman_active": false, "kinetic_energy": "O 99%", "motion": "stretches Te–O"}, {"frequency_cm-1": 670, "symmetry": "Eg", "relative_intensity": null, "raman_active": true, "kinetic_energy": "O 94%", "motion": "stretches Te–O"}, {"frequency_cm-1": 672, "symmetry": "A1g", "relative_intensity": null, "raman_active": true, "kinetic_energy": "O 100%", "motion": "stretches Te–O"}, {"frequency_cm-1": 692, "symmetry": "A2g", "relative_intensity": null, "raman_active": false, "kinetic_energy": "O 78%", "motion": "stretches Rh–O and Te–O"}]}, "ground_state": {"method": "r²SCAN", "program": "dft", "energy_above_hull_meV_per_atom": 9, "magnetic_order": "ferromagnetic", "kind_of_order_is_decided_in_this_method": false}, "notes_on_the_results": {"notes": ["The Born charges, as means over directions and each element's atoms, are 2.80 for Sr, 2.94 for Rh, 4.92 for Te and −1.78 for O. A line's dipole needn't follow from the mean Born charges, since their principal values run from 1.73 to 3.55 for Rh, from 2.14 to 6.32 for Te and from −2.81 to −0.86 for O.", "The remaining notes are on the crystal's structure and ground state.", "The magnetic order is undecided, since the lowest states are too close to rank with confidence.", "The gap depends on the order: in r²SCAN and on the same k-points, another state, with opposed spins and no net moment, has a gap that is 0.10 eV wider.", "A distortion to a lower symmetry strains the crystal by up to 1.5% and shifts atoms by up to 0.04 Å, which is averaged out in the structure that is given.", "Without a U, the gap in r²SCAN of a compound with moments on an open d shell can be several times too narrow."]}, "run_times": {"this_property": ["r²SCAN finite-difference Γ-point phonons with their ground state (18 atoms, 147 k-points, spin-polarised): 9.5 min on 16 vCPUs (AMD EPYC).", "r²SCAN single point with Berry-phase polarisation, 30 runs (18 atoms, 196 k-points, spin-polarised): 22 to 52 s each on 16 vCPUs, summing to 18 min.", "HSE06 single point (18 atoms, 30 k-points, spin-polarised): 33 s on 16 vCPUs (AMD EPYC).", "HSE06 DFPT permittivity and Born charges with their ground state (18 atoms, 30 k-points, further k-points of its own for the field's response, spin-polarised): 9.4 min on 32 vCPUs (Intel Xeon).", "Together these used 12 vCPU-hours."]}}